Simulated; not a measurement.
{"formula": "Ni2Pd2Pt", "space_group": "Immm", "property": "band gap", "method": {"name": "HSE06, without phonons or spin–orbit coupling", "program": "dft", "known_error": "In our tests HSE06 closed several narrow gaps, of up to 0.3 eV, and an optical one of 0.75 eV. A zero can also be false where the real crystal has a lower symmetry."}, "notes": ["The remaining notes are on the crystal's structure and ground state.", "r²SCAN can give a metal moments that are too large, or that the real one lacks, and can choose the wrong order."], "values": {"band_gap_eV": 0.0}, "structure": {"cell": {"a": 2.721, "b": 3.604, "c": 13.711}, "sites": [["Ni", "4i", 0, 0, 0.4032], ["Pd", "4i", 0, 0, 0.1949], ["Pt", "2a", 0, 0, 0]], "relaxed_in": "r²SCAN", "starting_structure": "a calculated one from the Alexandria database"}, "ground_state": {"method": "r²SCAN", "program": "dft", "energy_above_hull_meV_per_atom": 28, "band_gap_eV": 0.0, "band_gap_with_spin_orbit_eV": 0.0, "magnetic_order": "ferromagnetic"}, "notes_on_the_results": {"notes": ["Neither spin has a gap at the Fermi level in HSE06."]}, "run_times": {"this_property": ["HSE06 single point with band energies (5 atoms, 200 k-points, bands at 10 k-points, spin-polarised): 32 s on 16 vCPUs (AMD EPYC).", "HSE06 single point (5 atoms, 200 k-points, spin-polarised): 25 s on 16 vCPUs (AMD EPYC).", "Together these used 15 vCPU-minutes."]}}